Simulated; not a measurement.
{"formula": "NbS4", "space_group": "C2/c", "property": "vacancy", "of": {"defect": "S vacancy", "site": ["S", "8f", 0.2265, 0.3099, 0.7564], "charge": 0}, "method": {"name": "r²SCAN+rVV10 supercell, relaxed in a fixed cell", "program": "dft", "known_error": "In 25 pure metals the vacancy's energy was 0.3 eV from the measured one on average and up to 1.1 eV off, and five vacancies other than O's in compounds with a gap were 0.2 to 1.1 eV too low; no alloy or metallic compound was checked, and of magnetic compounds only two oxides, whose O vacancies were 0.3 and 0.9 eV too high."}, "notes": ["It is in a supercell of 60 atoms that repeats every 10.5 Å.", "Only the neutral defect was calculated, though in a crystal with a gap a charged one may cost less.", "An element's sites are numbered in the order in which the structure lists them."], "caution": "Some of these results are doubtful; see the notes after them.", "values": {"formation_energy_with_its_atom_put_in_its_element_eV": 0.94, "the_same_with_no_atom_moved_eV": 1.34, "element_as": "orthorhombic S₈ (space group Fddd)", "change_of_net_moment_muB": 0.0}, "structure": {"cell": {"a": 13.261, "b": 10.491, "c": 7.012, "beta": 112.78}, "sites": [["Nb", "8f", 0.133, 0.2516, 0.3828], ["S", "8f", 0.0114, 0.1539, 0.019], ["S", "8f", 0.03, 0.3488, 0.0361], ["S", "8f", 0.2265, 0.3099, 0.7564], ["S", "8f", 0.2474, 0.4407, 0.5558]], "relaxed_in": "r²SCAN+rVV10", "starting_structure": "a guess, made by putting other elements into another crystal's structure, and relaxing or resizing it with learned potentials"}, "ground_state": {"method": "r²SCAN+rVV10", "program": "dft", "energy_above_hull_meV_per_atom": 16, "magnetic_order": "none"}, "notes_on_the_results": {"notes": ["Of the sites that DFT relaxed, the cheapest is S3.", "Relaxing moves the nearest atom, S, by 0.30 Å inwards.", "The crystal's gap in r²SCAN+rVV10 is 1.09 eV, and the vacancy leaves no level deep in it, and no free electrons or holes.", "A learned potential (PET-OMat) gave DFT its first guesses, and found no other low minimum by pushing the atoms around this vacancy. From the undistorted crystal, DFT reached the same energy. Also relaxed: S1, 0.28 eV higher (its largest move is S's 0.38 Å); S2, 0.28 eV higher (its largest move is S's 0.44 Å). S4 doesn't count, since on relaxing a neighbour moves into the vacancy.", "The crystal lies above a mixture that has elemental S, so S's chemical potential in it may be above the element's, which would raise the energy by as much.", "The remaining notes are on the crystal's structure and ground state.", "Learned potentials relaxed some other structures of this formula and put them higher, and DFT didn't calculate them, so one may still be lower.", "At its size, the gap in r²SCAN+rVV10 is typically 20 to 40% too narrow, by our tests, and can be under half the real one."]}, "run_times": {"this_property": ["The learned potential PET-OMat, relaxations of a supercell with a vacancy (59 atoms, 4 defect positions): 46 s on 16 vCPUs (AMD EPYC).", "r²SCAN+rVV10 relaxation in a fixed cell, 10 runs (6 k-points): from 29 s (59 atoms, 9 steps) to 95 s (59 atoms, 8 steps) on 16 vCPUs (AMD EPYC), summing to 7.8 min.", "r²SCAN+rVV10 single point, 24 runs: from 7 s (20 atoms, 48 k-points) to 39 s (59 atoms, 6 k-points, spin-polarised) on 16 vCPUs (AMD EPYC), summing to 11 min.", "r²SCAN+rVV10 single point (20 atoms, 18 k-points): 12 s on 4 vCPUs (AMD EPYC).", "Together these used 5.2 vCPU-hours.", "Its runs, timed or not, include those on the perfect crystal, but not any shared ones behind its element's energy."]}}